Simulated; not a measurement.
{"material": "amorphous SiO₂/largely crystalline HfO₂ with an oxide layer of 75% Al and 25% B", "family": "dipole layers between amorphous silica and largely crystalline hafnia", "design": {"dopant": "Al", "codopant": "B", "share": 25}, "added_cations_1e14_per_cm2": {"Al": 5.44, "B": 1.81}, "method": "Learned potentials made this structure. NEP89 quenched the two films, and PET-MAD relaxed them, and then, with every mass set to 25 u, melted the middle of the stack at 5000 K, held it at 3200 K for 4.5 ps, cooled it to 1400 K in 9 ps and then to 100 K, and relaxed it. r²SCAN at 500 eV (PAW, Γ point, dipole correction) then relaxed it for up to 12 steps, towards 0.12 eV/Å. Atoms tagged 0 stayed where the potentials put them, and those tagged 2 moved as one body. The undoped stacks' and crystalline oxides' values were calculated beforehand in the DFT code, with the same PAW files. A threshold shift is the vacuum step of a blank, which is the same stack with a layer of HfO₂, less this stack's.", "check_against_measurements": "This method missed its check: for six elements, differences between mean shifts were 0.32 V off, where 0.25 was allowed and predicting no change gives 0.44. That supports a large change's direction, and not its size. The other quantities are unchecked. Measured with Al alone, in other stacks: +40 mV for each 10¹⁴/cm² (Suarez-Segovia et al., IEEE Electron Device Letters), and +0.12 V for 0.56 nm of its oxide (Zheng et al., IEEE Transactions on Electron Devices, 2022). No measured shift was compared for B.", "limits": "There is no silicon channel, gate metal or fixed charge, and the layer was put at the interface by hand. The potentials have no explicit long-range electrostatics. PET-MAD's energies favour large dipoles more than r²SCAN's do, so it probably exaggerates differences between layers. The slab's free faces can set its gap. The melt's height is fixed by an assumed volume for each oxide, which the added thickness mostly repeats.", "note": "This is one small glass. Its step scatters from glass to glass by 0.6 to 1.2 V, depending on the layer, so only the mean of many is a prediction. A state's shares are as the DFT code divides it among the atoms, and another division would give other shares.", "zero_of_the_shifts": "The blank only adds HfO₂ to HfO₂, which should shift nothing, yet its vacuum step lies 0.26 ± 0.05 V from that of the stack with no layer, for an unknown cause. So the zero of these shifts is unsure by about that much, and those from the blank were mostly more negative than the measured ones.", "threshold_shift_of_all_cells_V": {"mean": 0.13, "standard_error": 0.077, "cells": 128, "mean_from_the_stack_with_no_layer": 0.394}, "r2SCAN": {"vacuum_step_hafnia_less_silica_eV": -1.511, "slab_gap_eV": 4.057, "highest_filled_state_shares": {"Si": 0.04, "O": 0.95, "Hf": 0.01, "Al": 0.0, "B": 0.0}, "lowest_empty_state_shares": {"Si": 0.35, "O": 0.54, "Hf": 0.08, "Al": 0.03, "B": 0.0}, "threshold_shift_V": -0.891, "largest_force_left_eV_per_angstrom": 0.103, "dopants": {"Al": {"effective_coordination_number": 4.13, "oxygen_bond_angstrom": 1.788, "share_of_its_oxygens_on_Si": 0.21, "share_of_its_oxygens_on_Hf": 0.83}, "B": {"effective_coordination_number": 2.98, "oxygen_bond_angstrom": 1.375, "share_of_its_oxygens_on_Si": 0.33, "share_of_its_oxygens_on_Hf": 0.5}}, "Si_O_Si_bridges": 41, "oxygens_on_one_Si": 14, "O_O_bonds": 0}, "structure_from_the_learned_potentials": {"cell_angstrom": [10.5, 10.5, 29.0], "elements": "Si O O O O O Si Si Si O O Si O O O O Si O Si O O Si Si O O O Si O O Si O O Si Si O Si O Si O O Si Si Si O O O O O Si O O O O O O O O O Si O O O Si O Si O Si O O O Si O Hf Hf Hf O O O O O O O O O O O O Hf Hf Hf O O Hf Hf Hf O Hf Hf O Hf Hf O O O O O Hf O O O Hf Hf O Hf O O O Hf O Hf O O O O O O O O Hf O O O O O O Hf Hf Hf O Hf O O O O Al O O O Al Al O O O O Al O B O B O Al Al O O", "tags": "11100010111010010101100000010100011110001100100101010010101101101001010122221122211221111112112221212121112211112111221221111222221221212221112211111111111111111111", "positions_angstrom": [[8.494, 4.052, 11.168], [8.872, 5.231, 10.111], [4.255, 10.038, 9.892], [1.648, 9.165, 5.85], [3.771, 7.743, 5.472], [7.476, 1.032, 6.113], [3.131, 1.536, 11.931], [8.667, 5.42, 8.526], [7.801, 1.659, 16.532], [7.026, 3.381, 10.85], [6.276, 1.206, 13.493], [5.131, 8.196, 6.259], [0.078, 9.414, 12.749], [7.151, 5.95, 8.406], [3.136, 3.356, 7.415], [6.507, 8.774, 10.087], [9.757, 3.975, 6.504], [8.497, 4.744, 12.668], [4.71, 3.02, 7.388], [2.646, 0.067, 11.455], [1.628, 4.164, 9.7], [0.182, 9.459, 6.466], [2.316, 7.725, 6.168], [6.136, 0.165, 8.135], [9.752, 8.157, 6.129], [8.655, 4.036, 7.692], [6.038, 0.501, 6.576], [3.571, 7.689, 10.095], [9.465, 2.635, 5.699], [0.939, 3.681, 11.111], [4.958, 1.707, 6.45], [1.26, 6.576, 5.749], [10.224, 6.617, 6.314], [3.425, 9.097, 11.028], [4.416, 2.349, 11.329], [5.756, 2.4, 10.396], [4.763, 8.721, 12.152], [5.891, 5.716, 7.417], [1.317, 1.88, 8.717], [0.708, 3.971, 7.221], [5.81, 10.17, 9.599], [2.921, 0.505, 14.776], [0.189, 0.71, 8.876], [9.818, 6.382, 7.885], [1.758, 1.427, 15.389], [0.458, 9.828, 8.042], [9.933, 0.17, 5.75], [6.424, 0.922, 10.463], [9.016, 1.282, 6.467], [1.8, 2.474, 11.752], [6.062, 6.858, 6.243], [10.257, 0.358, 10.449], [9.345, 1.273, 8.087], [4.539, 5.926, 8.309], [2.368, 9.478, 14.452], [2.402, 7.455, 7.779], [6.708, 6.872, 12.014], [9.585, 5.311, 5.576], [7.423, 0.05, 13.503], [0.916, 4.972, 12.065], [4.741, 8.423, 7.83], [9.087, 6.902, 13.974], [9.899, 0.06, 11.964], [5.104, 2.772, 8.932], [6.313, 8.364, 11.643], [5.697, 9.625, 5.753], [1.774, 3.389, 8.286], [9.864, 3.123, 11.057], [5.662, 4.224, 6.818], [3.438, 1.341, 13.499], [3.788, 7.325, 8.585], [7.319, 9.394, 12.383], [4.434, 4.551, 23.088], [7.934, 9.804, 23.106], [6.184, 1.887, 21.991], [7.934, 0.772, 21.714], [3.58, 5.328, 18.817], [4.177, 0.225, 15.731], [6.186, 8.509, 23.475], [4.435, 3.298, 21.503], [7.938, 8.553, 21.521], [3.908, 5.733, 13.521], [7.402, 9.692, 14.894], [6.182, 5.698, 23.521], [6.181, 0.453, 23.527], [4.555, 2.542, 17.885], [6.24, 2.032, 19.846], [2.86, 6.083, 17.268], [5.376, 9.414, 16.53], [8.011, 8.029, 19.022], [6.186, 7.505, 19.814], [4.434, 0.771, 21.706], [0.11, 5.578, 13.708], [1.276, 3.168, 16.162], [4.434, 9.805, 23.103], [0.934, 0.772, 21.707], [0.934, 4.553, 23.093], [7.867, 3.603, 19.443], [4.436, 8.551, 21.52], [3.364, 7.598, 13.522], [7.933, 4.551, 23.092], [7.891, 2.802, 17.666], [2.684, 0.455, 23.524], [9.182, 0.852, 16.561], [2.655, 2.666, 19.892], [0.875, 9.813, 18.831], [2.686, 7.141, 22.0], [9.681, 3.259, 23.467], [10.127, 8.861, 15.565], [8.478, 9.866, 18.984], [4.433, 8.34, 19.38], [0.838, 3.349, 19.384], [9.687, 8.512, 23.477], [8.44, 7.983, 15.712], [9.718, 2.039, 19.849], [9.888, 7.336, 19.765], [7.935, 6.027, 21.708], [9.683, 1.89, 21.995], [6.836, 6.501, 14.86], [9.686, 7.142, 22.002], [2.686, 5.7, 23.521], [1.215, 7.127, 17.954], [4.917, 10.086, 18.566], [1.094, 4.69, 17.739], [0.769, 2.128, 17.822], [2.685, 3.26, 23.459], [0.93, 3.299, 21.509], [9.685, 0.454, 23.528], [2.684, 1.888, 21.99], [7.934, 3.299, 21.506], [4.854, 5.8, 16.002], [9.684, 5.7, 23.521], [0.936, 6.024, 21.707], [6.301, 4.694, 19.438], [0.934, 8.55, 21.52], [9.981, 0.543, 18.388], [0.934, 9.806, 23.102], [6.185, 7.142, 22.0], [6.183, 3.257, 23.46], [4.523, 3.695, 19.426], [2.844, 4.386, 15.813], [7.436, 2.37, 15.13], [4.436, 6.024, 21.703], [2.684, 8.512, 23.474], [4.293, 4.566, 14.773], [4.018, 7.901, 17.455], [2.373, 8.215, 12.007], [2.654, 7.663, 19.96], [5.566, 1.242, 18.4], [0.748, 8.784, 14.268], [8.798, 0.816, 12.834], [5.385, 3.307, 14.333], [4.971, 7.974, 14.997], [1.406, 7.065, 14.257], [1.022, 8.232, 19.491], [0.045, 4.141, 14.986], [6.305, 2.327, 14.326], [8.952, 6.853, 17.409], [5.554, 6.742, 15.313], [6.546, 0.697, 17.021], [7.612, 6.16, 13.28], [10.296, 6.057, 18.288], [9.615, 4.696, 19.293], [6.993, 8.352, 17.195]]}, "structure_after_r2SCAN": {"cell_angstrom": [10.5, 10.5, 29.0], "elements": "Si O O O O O Si Si Si O O Si O O O O Si O Si O O Si Si O O O Si O O Si O O Si Si O Si O Si O O Si Si Si O O O O O Si O O O O O O O O O Si O O O Si O Si O Si O O O Si O Hf Hf Hf O O O O O O O O O O O O Hf Hf Hf O O Hf Hf Hf O Hf Hf O Hf Hf O O O O O Hf O O O Hf Hf O Hf O O O Hf O Hf O O O O O O O O Hf O O O O O O Hf Hf Hf O Hf O O O O Al O O O Al Al O O O O Al O B O B O Al Al O O", "tags": "11100010111010010101100000010100011110001100100101010010101101101001010122221122211221111112112221212121112211112111221221111222221221212221112211111111111111111111", "positions_angstrom": [[8.537, 4.143, 11.209], [8.911, 5.28, 10.107], [4.4, 10.045, 9.93], [1.648, 9.165, 5.85], [3.771, 7.743, 5.472], [7.476, 1.032, 6.113], [3.234, 1.598, 11.923], [8.667, 5.42, 8.526], [8.391, 2.105, 16.582], [7.073, 3.479, 10.827], [6.67, 1.523, 13.698], [5.131, 8.196, 6.259], [0.402, 9.582, 12.816], [7.151, 5.95, 8.406], [3.136, 3.356, 7.415], [6.736, 8.919, 10.157], [9.757, 3.975, 6.504], [8.516, 4.811, 12.692], [4.71, 3.02, 7.388], [2.772, 0.121, 11.446], [1.665, 4.154, 9.714], [0.182, 9.459, 6.466], [2.316, 7.725, 6.168], [6.136, 0.165, 8.135], [9.752, 8.157, 6.129], [8.655, 4.036, 7.692], [6.038, 0.501, 6.576], [3.553, 7.751, 10.092], [9.465, 2.635, 5.699], [1.004, 3.721, 11.156], [4.958, 1.707, 6.45], [1.26, 6.576, 5.749], [10.224, 6.617, 6.314], [3.563, 9.136, 11.063], [4.472, 2.46, 11.307], [5.814, 2.494, 10.385], [4.974, 8.814, 12.151], [5.891, 5.716, 7.417], [1.317, 1.88, 8.717], [0.708, 3.971, 7.221], [5.938, 10.246, 9.635], [3.318, 0.757, 14.858], [0.189, 0.71, 8.876], [9.818, 6.382, 7.885], [2.254, 1.78, 15.492], [0.458, 9.828, 8.042], [9.933, 0.17, 5.75], [6.51, 1.033, 10.461], [9.016, 1.282, 6.467], [1.837, 2.469, 11.79], [6.062, 6.858, 6.243], [10.336, 0.385, 10.463], [9.345, 1.273, 8.087], [4.539, 5.926, 8.309], [2.721, 9.733, 14.605], [2.402, 7.455, 7.779], [7.046, 7.122, 12.151], [9.585, 5.311, 5.576], [7.718, 0.289, 13.621], [1.097, 5.015, 12.114], [4.741, 8.423, 7.83], [9.465, 7.008, 14.015], [10.179, 0.199, 12.03], [5.104, 2.772, 8.932], [6.565, 8.566, 11.729], [5.697, 9.625, 5.753], [1.774, 3.389, 8.286], [9.921, 3.216, 11.112], [5.662, 4.224, 6.818], [3.701, 1.433, 13.453], [3.788, 7.325, 8.585], [7.439, 9.683, 12.494], [5.068, 5.067, 23.201], [8.568, 10.32, 23.219], [6.818, 2.403, 22.104], [8.568, 1.288, 21.827], [4.093, 5.727, 18.959], [4.634, 0.516, 15.746], [6.82, 9.025, 23.588], [5.069, 3.814, 21.616], [8.572, 9.069, 21.634], [4.33, 6.014, 13.678], [7.726, 9.934, 15.021], [6.816, 6.214, 23.634], [6.815, 0.969, 23.64], [5.205, 3.0, 17.978], [6.87, 2.483, 19.941], [3.4, 6.478, 17.393], [5.955, 9.837, 16.569], [8.596, 8.486, 19.121], [6.804, 7.991, 19.942], [5.068, 1.287, 21.819], [0.572, 5.838, 13.785], [1.748, 3.507, 16.262], [5.067, 10.321, 23.216], [1.568, 1.288, 21.82], [1.568, 5.069, 23.206], [8.482, 4.048, 19.539], [5.07, 9.067, 21.633], [3.76, 7.859, 13.68], [8.566, 5.067, 23.205], [8.535, 3.212, 17.754], [3.318, 0.971, 23.637], [9.792, 1.318, 16.58], [3.281, 3.104, 20.004], [1.388, 10.265, 18.901], [3.32, 7.657, 22.113], [10.314, 3.775, 23.58], [10.461, 9.112, 15.568], [9.002, 10.335, 19.016], [5.05, 8.816, 19.469], [1.462, 3.798, 19.499], [10.321, 9.028, 23.59], [8.846, 8.157, 15.813], [10.328, 2.5, 19.962], [10.486, 7.82, 19.869], [8.568, 6.543, 21.821], [10.317, 2.406, 22.108], [7.233, 6.782, 14.968], [10.319, 7.658, 22.114], [3.32, 6.216, 23.634], [1.795, 7.566, 18.088], [5.525, 10.545, 18.626], [1.626, 5.126, 17.839], [1.382, 2.54, 17.968], [3.319, 3.776, 23.572], [1.563, 3.815, 21.622], [10.319, 0.97, 23.641], [3.318, 2.404, 22.103], [8.567, 3.815, 21.619], [5.267, 6.163, 16.141], [10.318, 6.216, 23.634], [1.57, 6.54, 21.82], [6.92, 5.144, 19.494], [1.568, 9.066, 21.632], [10.519, 1.012, 18.466], [1.568, 10.322, 23.215], [6.819, 7.658, 22.113], [6.817, 3.773, 23.573], [5.139, 4.143, 19.526], [3.314, 4.697, 15.964], [7.952, 2.798, 15.192], [5.069, 6.54, 21.816], [3.318, 9.028, 23.586], [4.741, 4.874, 14.94], [4.614, 8.296, 17.586], [2.627, 8.301, 12.188], [3.266, 8.178, 20.063], [6.202, 1.685, 18.485], [1.134, 9.011, 14.326], [9.114, 0.955, 12.94], [5.814, 3.619, 14.5], [5.406, 8.311, 15.084], [1.811, 7.292, 14.44], [1.622, 8.704, 19.588], [0.483, 4.46, 15.102], [6.768, 2.676, 14.473], [9.502, 7.204, 17.529], [5.961, 7.086, 15.416], [7.132, 1.139, 17.065], [7.94, 6.314, 13.365], [10.879, 6.491, 18.424], [10.221, 5.15, 19.458], [7.518, 8.7, 17.316]]}, "run_times": ["melt and quench of 2 cells with the learned potential PET-MAD, 64 runs (164 atoms): 2,180 to 7,327 s each on 4 vCPUs (AMD EPYC, Intel Xeon).", "r²SCAN relaxation, 128 runs (164 atoms): 112 to 1,046 s each on 16 vCPUs (AMD EPYC, Intel Xeon).", "HSE06 single point, 4 runs (164 atoms): 366 to 703 s each on 16 vCPUs (AMD EPYC)."]}